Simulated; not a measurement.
{"formula": "Mo4O11", "space_group": "Pc", "property": "magnetic ground state among collinear orders", "method": {"name": "r²SCAN+U (U = 2.7 eV on Mo)", "program": "dft", "known_error": "On oxides and halides with a U in our tests, it told rightly whether a magnet has a net moment or is an antiferromagnet in 158 of 184, missed measured ordered moments by 0.3 μB on average, and gave an order to 10 of 11 that really have none. Its competing phases and elements may have used one too. Put on one zero, their energies agreed within 0.13 meV per atom in nine of ten, but about one magnetic run in fifty ended in another state."}, "notes": ["The moments are spins alone, and a site's is that within a sphere whose radius is about 0.4 of its atom's shortest bond. That holds only a third to three quarters of a 4d or 5d ion's spin.", "A label such as Mo6 counts that element's sites, in the structure's order.", "The gap in r²SCAN+U may be too narrow, but a U on Mo or W can also open a gap in a crystal that is really a metal.", "With a U, an order of the d orbitals can distort a crystal far more than it really does."], "caution": "Some of these results are doubtful; see the notes after them.", "values": {"magnetic_order": "antiferromagnetic", "kind_of_order_is_decided_in_this_method": true, "net_moment_μB_per_formula_unit": 0.0, "site_moments_μB": {"Mo6": [0.39, -0.39], "Mo2": [1.18, -1.18], "Mo8": [0.04, -0.04], "Mo4": [0.04, -0.04], "Mo5": [0.03, -0.03], "Mo1": [0.04, -0.04], "O18": [0.13, -0.13], "O8": [0.08, -0.08], "O2": [0.07, -0.07], "O11": [0.04, -0.04], "O16": [0.07, -0.07], "O6": [0.07, -0.07], "O21": [0.05, -0.05]}, "list_of_orders": [{"order": "spins opposed in half of the Mo2–Mo6 pairs at 3.76 Å, all of the Mo6–Mo6 pairs at 5.53 Å, none at 6.83 Å and half of the Mo2–Mo6 pairs at 11.71 Å", "energy_meV_per_magnetic_atom": -232}, {"order": "spins opposed in half of the Mo2–Mo6 pairs at 3.76 Å, all of the Mo6–Mo6 pairs at 5.53 Å, none at 6.83 Å and none of the Mo2–Mo6 pairs at 11.71 Å", "energy_meV_per_magnetic_atom": -232}, {"order": "spins opposed in all of the Mo2–Mo6 pairs at 3.76 Å, none of the Mo6–Mo6 pairs at 5.53 Å, none at 6.83 Å and none of the Mo2–Mo6 pairs at 11.71 Å", "energy_meV_per_magnetic_atom": -160}, {"order": "parallel spins", "energy_meV_per_magnetic_atom": 0}]}, "structure": {"cell": {"a": 5.521, "b": 6.829, "c": 24.644, "beta": 90.13}, "sites": [["Mo", "2a", 0, 0.0521, 0], ["Mo", "2a", 0.0002, 0.4105, 0.1168], ["Mo", "2a", 0.4847, 0.3817, 0.9431], ["Mo", "2a", 0.4948, 0.2678, 0.5615], ["Mo", "2a", 0.5012, 0.4477, 0.295], ["Mo", "2a", 0.504, 0.1036, 0.1754], ["Mo", "2a", 0.9851, 0.1176, 0.3521], ["Mo", "2a", 0.9993, 0.2271, 0.7335], ["O", "2a", 0.0032, 0.0667, 0.4226], ["O", "2a", 0.0031, 0.4036, 0.681], ["O", "2a", 0.2082, 0.2634, 0.9554], ["O", "2a", 0.2224, 0.2741, 0.3346], ["O", "2a", 0.23, 0.0666, 0.7117], ["O", "2a", 0.2377, 0.4069, 0.5796], ["O", "2a", 0.2656, 0.0765, 0.5176], ["O", "2a", 0.2671, 0.2533, 0.1453], ["O", "2a", 0.2698, 0.3925, 0.7743], ["O", "2a", 0.4878, 0.2728, 0.242], ["O", "2a", 0.4969, 0.0897, 0.615], ["O", "2a", 0.5026, 0.4068, 0.4842], ["O", "2a", 0.504, 0.437, 0.8728], ["O", "2a", 0.7091, 0.2361, 0.3389], ["O", "2a", 0.7203, 0.2224, 0.9602], ["O", "2a", 0.7217, 0.4286, 0.5857], ["O", "2a", 0.738, 0.0924, 0.7158], ["O", "2a", 0.7624, 0.2309, 0.1523], ["O", "2a", 0.7644, 0.4247, 0.7773], ["O", "2a", 0.772, 0.1085, 0.5221], ["O", "2a", 0.9923, 0.2285, 0.052], ["O", "2a", 0.999, 0.0968, 0.8122]], "relaxed_in": "r²SCAN+U (U = 2.7 eV on Mo)", "starting_structure": "a calculated one from the Materials Project"}, "ground_state": {"method": "r²SCAN+U", "program": "dft", "energy_above_hull_meV_per_atom": 6}, "notes_on_the_results": {"notes": ["By their coarse meshes of k-points, the list's energies can be several meV off.", "The crystal's relaxation began in space group Pna2_1 with 60 atoms in the primitive cell, and didn't keep that symmetry.", "One structure of this formula that might lie lower, Mo₄O₁₁ (from the Materials Project, space group P2_1/c, with 60 atoms in its primitive cell), went uncalculated, so the energy above the hull may be too low.", "Spins are opposed in all of the Mo2–Mo2 pairs at 5.52 Å and in all at 6.83 Å. The pairs that O bridges at over 140° are Mo–O–Mo at 3.74 Å (167°), all parallel; and Mo–O–Mo at 3.77 Å (177°), all opposed.", "This is the lowest state found from 20 collinear starts. The list's distances and energies, per magnetic atom, are from rougher runs with fewer k-points, on one structure close to the final one. The order that ends lowest has half of Mo2–Mo6 at 3.76 Å, all of Mo6–Mo6 at 5.53 Å, all at 6.83 Å and none of Mo2–Mo6 at 11.71 Å opposed. With the two compared states relaxed and with the full k-points, this state lies 72 meV per magnetic atom below parallel spins. The list leaves out further states, from −133 up. In the list, the state at 0 is a metal. The atoms that count as magnetic here are 1/8 of the Mo.", "The electrons with a U may settle in several states, and this is the lowest that a search found in this cell. The orbitals with a U have less symmetry than the starting structure, and the atoms were free to follow."]}}